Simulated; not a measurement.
{"formula": "Zr2Co5ZnB2", "space_group": "P4/mbm", "property": "magnetocrystalline anisotropy and orbital moments", "method": {"name": "r²SCAN with spin–orbit coupling, in the projected form, by second variation, summed by tetrahedra, without the spins' canting", "program": "dft", "known_error": "On 20 ferromagnetic metals in our tests, given their measured structures and orders, it had the measured easy direction for 16 and the anisotropy constant within a factor of two for 10, but another order can reverse its sign. r²SCAN has no unique form for spins that can tilt. On 60 random magnets with small cells, in the DFT code but with smearing, older PAW data and coarser k-meshes, the spin–orbit part in its multicollinear form, which we trust less, differed from the projected form's by a median of 21%, and had the other sign for 6."}, "notes": ["The anisotropy is for 0 K, and includes the dipolar energy. We haven't tested the orbital moments against measurements.", "The remaining notes are on the crystal's structure and ground state.", "r²SCAN puts the magnetic metals Cr, Fe and Co too low in energy beside many of their compounds, so one that has been made can seem unstable, most of all where that element is among its competing phases.", "r²SCAN can give a metal moments that are too large, or that the real one lacks, and can choose the wrong order."], "structure": {"cell": {"a": 8.703, "c": 3.035}, "sites": [["Zr", "4g", 0.1773, 0.6773, 0], ["Co", "2c", 0, 0.5, 0.5], ["Co", "8j", 0.0683, 0.2248, 0.5], ["Zn", "2a", 0, 0, 0], ["B", "4g", 0.3818, 0.8818, 0]], "relaxed_in": "r²SCAN", "starting_structure": "a calculated one from the Alexandria database"}, "values": {"anisotropy_constant_MJ_per_m3": 0.17, "anisotropy_energy_meV_per_magnetic_atom": 0.031, "easy_axis": "c", "direction_is_clear_of_the_k_point_error": true, "orbital_moments_μB": {"spins along c": {"Co2": 0.032}, "spins along a": {"Co2": 0.035}}}, "ground_state": {"method": "r²SCAN", "program": "dft", "energy_above_hull_meV_per_atom": 31, "magnetic_order": "antiferromagnetic"}, "notes_on_the_results": {"notes": ["In the calculated order, spins are opposed in all of the Co2–Co2 pairs at 2.55 Å and in all at 2.89 Å. An element's sites are numbered as they come in the structure. The real crystal's pattern can be another.", "Spin–orbit coupling is added to the collinear state by second variation. In r²SCAN the spin moments within atomic spheres are Co2 ±0.77 μB.", "The easy axis is c. Spins at right angles to it, along a, cost 0.0306 meV per magnetic atom more, so K = 0.171 MJ/m³, to within about 0.017 from the k-points and how they are summed.", "In meV per magnetic atom, the energy along a less that along c is made of +0.0256 from spin–orbit coupling in second variation with smearing, +0.0006 from removing the smearing and +0.0044 from the dipolar fields between the atoms (without a sample's shape). Half the change in each element's spin–orbit energy is Zr +0.0132, Co +0.0141, Zn −0.0021, B +0.0000. That splits what two elements cause together equally between them, and would add up to the first part if second order were exact.", "Orbital moments are means over a site's atoms, projected on orthogonalised (Löwdin) atomic orbitals, in second variation, and positive where parallel to the atom's spin.", "The dipolar part is summed over the spin density of the run without spin–orbit coupling. It leaves out each atom's field on itself, taking an atom to be all the points that lie nearest to it. With touching spheres as the atoms, it would be +0.0038 meV per magnetic atom, in place of +0.0044.", "In its projected form, r²SCAN sees the spin density only along the direction that is being tested, so a tilt of the spins away from that direction has no exchange field. Symmetry lets the spins cant when they lie along some of these directions. The projected form leaves out the energy of that canting, which can exceed the whole anisotropy, and reverse its sign.", "The finest k-mesh has 1,296 points. The directions' energies are summed on it by tetrahedra, which have no smearing but converge more slowly with the k-mesh. The density, the spin and orbital moments and the elements' shares have a Gaussian smearing of 0.1 eV. The PAW data and the cutoff, of 561 eV, are the defaults of the DFT code."]}, "run_times": {"this_property": ["r²SCAN single point (20 atoms, 162 k-points, spin-polarised): 37 s on 8 vCPUs (Intel Xeon).", "NumPy and SciPy, dipolar sum over the spin density: 8 s on 8 vCPUs (Intel Xeon).", "r²SCAN single point with force-theorem magnetic anisotropy, continued from the converged state (20 atoms, 162 k-points, 1,296-point k-mesh for the non-self-consistent bands, spin-polarised): 6.6 min on 8 vCPUs (Intel Xeon).", "Together these used 59 vCPU-minutes."]}}